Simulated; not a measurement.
{"formula": "Zr3CoNiPdAl3", "space_group": "P-6", "property": "surface energy and work function", "of": {"face": "(1 0 -1 0)", "terminations": ["NiAl, with Zr at 0.13 Å beneath it as cut", "Al, with Pd at 0.54 Å beneath it as cut"]}, "method": {"name": "r²SCAN on a slab", "program": "dft", "known_error": "In our r²SCAN tests on four faces of Fe and Ni, work functions were 0.25 to 1.0 eV too low, and Fe's mean surface energy matched measurement; other magnets' are untested."}, "notes": ["The slab was started in the crystal's magnetic order, and no other was tried at the face.", "The surface stress is rough: in our test on one face of a metal, it went from 0.8 to 1.9 N/m with the mesh and the thickness.", "The moments are sizes, for each element's outermost atoms, however deep those lie. Each is within a sphere whose radius is about 0.4 of its atom's shortest bond, so a change in that bond at the face changes the value by that alone.", "The slab's two sides differ, so its energy and stress are their means, and any pair of numbers is in the order of the terminations.", "The slab is bare and stoichiometric. A learned potential (PET-OMat) chose its cut and starting positions, from which r²SCAN relaxed it, with its middle held. A reconstruction may have been missed, and no other thickness was tried.", "The remaining notes are on the crystal's structure and ground state.", "r²SCAN can give a metal moments that are too large, or that the real one lacks, and can choose the wrong order."], "caution": "Some of these results are doubtful; see the notes after them.", "structure": {"cell": {"a": 7.071, "c": 3.405}, "sites": [["Zr", "3j", 0.3138, 0.0627, 0], ["Co", "1b", 0, 0, 0.5], ["Ni", "1c", "1/3", "2/3", 0], ["Pd", "1f", "2/3", "1/3", 0.5], ["Al", "3k", 0.0846, 0.6632, 0.5]], "relaxed_in": "r²SCAN", "starting_structure": "a calculated one from the Open Quantum Materials Database", "slab": {"atoms": 72, "thickness_A": 12.2, "surface_cell": {"a": 7.85, "b": 12.42, "gamma": 81.0}}}, "values": {"mean_surface_energy_J_per_m2": 2.04, "work_function_eV": [4.26, 4.51], "mean_tensile_surface_stress_averaged_over_directions_N_per_m": 1.5, "outer_atoms_move_out_from_slab_middle_A": [{"Al": 0.01, "Ni": -0.19}, {"Al": -0.06}], "moment_within_spheres_of_topmost_atoms_μB": [{"Co": 0.02}, {"Co": 0.7}], "their_moment_within_spheres_in_the_crystal_μB": [{"Co": 0.7}, {"Co": 0.7}]}, "ground_state": {"method": "r²SCAN", "program": "dft", "energy_above_hull_meV_per_atom": 0, "magnetic_order": "antiferromagnetic"}, "notes_on_the_results": {"notes": ["Those differ slightly, which adds to the error of any difference between the runs, and can by itself fail a check.", "The cut breaks 16.6 Zr–Al (3.07 Å), 8.3 Ni–Al (2.44 Å), 8.3 Zr–Pd (2.83 Å), 4.2 Pd–Al (2.70 Å) and 4.2 Zr–Ni (2.87 Å) bonds per nm², for the two new faces together.", "Another cut of this face gives 2.07 J/m², as the mean of its two sides.", "The remaining notes are on the crystal's structure and ground state.", "In its magnetic order, a distortion shifts atoms by up to 0.02 Å, which is averaged out in the structure that is given."]}, "run_times": {"this_property": ["The learned potential PET-OMat, first guess at the structure, which DFT may not use (36 atoms): 12 s on 4 vCPUs (AMD EPYC).", "The learned potential PET-OMat, screening and relaxations of candidate slabs, 5 runs: from 10 s (at most 96 atoms) to 2.6 min (at most 96 atoms, 5 faces) on 16 vCPUs (AMD EPYC), summing to 7.7 min.", "r²SCAN relaxation in a fixed cell (72 atoms, 25 k-points, spin-polarised, cell with vacuum, 10 steps): 5.9 h on 16 vCPUs (Intel Xeon).", "r²SCAN single point, 8 runs (spin-polarised): from 4.2 min (36 atoms, 7×7×7 k-mesh) to 30 min (72 atoms, 35 k-points, cell with vacuum) on 16 vCPUs, summing to 1.9 h.", "r²SCAN relaxation in a fixed cell, 3 runs (72 atoms, spin-polarised, cell with vacuum): from 8.8 min (15 k-points, 5 steps) to 55 min (25 k-points, 11 steps) on 16 vCPUs, summing to 75 min.", "r²SCAN relaxation in a fixed cell (108 atoms, 9 k-points, spin-polarised, cell with vacuum, 6 steps): 21 min on 32 vCPUs (Intel Xeon).", "Together these used 159 vCPU-hours.", "These runs were for 5 cuts of its faces together."]}}